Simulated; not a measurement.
{"material": "amorphous Sn₇₀Ge₃₀ oxide", "nominal_atomic_percent": {"Ge": 10.0, "O": 66.67, "Sn": 23.33}, "how_its_cells_were_made": "The learned potential PET-MAD-S 1.6 cooled 6 melts of about 100 atoms (starting temperature 3400 to 3600 K) at 75 to 80 K/ps, with its pressure corrected to DFT's, to 45% of their starting temperature, and then to 300 K in a few ps. VASP, in r²SCAN+rVV10 without spin, then relaxed each glass's atoms and volume at 0 K. Springs kept the hot anions from pairing. So fast a quench leaves more disorder than a real glass has, and the composition may really crystallise or unmix.", "cell": "Number 5 of 6. One cell's values scatter about the glass's.", "atoms_in_the_cell": {"Ge": 10, "O": 66, "Sn": 23}, "structure": {"method": "A learned potential's quench, last relaxed in r²SCAN+rVV10 by our DFT code.", "cubic_cell_side_angstrom": 10.843, "positions_angstrom": {"Ge": [[7.98, 3.36, 1.37], [8.74, 3.14, 9.21], [3.61, 7.02, 8.19], [0.17, 5.19, 10.16], [10.08, 7.36, 8.22], [6.69, 7.62, 8.17], [10.07, 5.72, 2.2], [4.05, 4.66, 3.21], [1.86, 0.6, 10.08], [7.0, 7.42, 5.32]], "O": [[10.55, 8.95, 7.63], [6.85, 6.33, 6.75], [0.46, 5.27, 1.03], [2.83, 2.84, 6.73], [3.25, 10.22, 6.16], [0.22, 0.22, 6.08], [4.66, 10.64, 2.93], [6.2, 1.32, 4.74], [9.11, 10.78, 9.48], [4.15, 5.29, 7.7], [1.48, 8.35, 5.46], [4.99, 7.97, 7.68], [0.52, 2.39, 3.89], [2.05, 6.53, 7.46], [1.39, 8.2, 1.05], [5.87, 3.52, 5.94], [4.04, 4.13, 10.6], [10.06, 6.37, 6.74], [4.99, 1.65, 1.18], [9.35, 4.67, 9.91], [2.66, 8.65, 8.7], [10.67, 8.73, 3.4], [8.1, 4.08, 7.74], [8.14, 0.32, 7.21], [6.25, 6.45, 4.03], [7.43, 8.64, 6.82], [8.33, 4.75, 5.01], [5.14, 0.37, 9.81], [0.73, 4.14, 6.14], [4.66, 8.66, 0.93], [6.55, 6.8, 0.91], [0.22, 6.87, 9.57], [9.16, 2.48, 0.29], [5.58, 3.68, 3.32], [9.98, 0.27, 2.49], [4.39, 5.87, 1.99], [7.25, 0.15, 0.4], [9.06, 7.1, 1.75], [8.56, 10.43, 4.47], [2.91, 10.4, 0.19], [5.65, 0.28, 7.18], [8.51, 7.36, 9.05], [0.07, 5.84, 3.72], [8.97, 2.26, 5.39], [5.11, 2.89, 8.27], [3.59, 1.61, 4.79], [8.9, 4.44, 2.35], [6.74, 8.93, 9.56], [6.7, 3.95, 0.38], [0.5, 0.43, 0.37], [6.31, 5.97, 9.15], [6.98, 8.97, 2.06], [2.72, 2.01, 9.74], [7.31, 2.13, 9.31], [3.75, 6.74, 10.01], [7.64, 2.2, 2.65], [1.25, 4.22, 9.25], [3.13, 4.88, 4.68], [3.13, 3.17, 2.76], [10.03, 2.45, 8.14], [1.83, 10.68, 3.32], [8.67, 7.65, 4.61], [3.69, 7.98, 3.51], [6.13, 8.93, 4.68], [1.15, 0.12, 8.52], [9.38, 9.33, 0.91]], "Sn": [[6.09, 4.62, 7.59], [10.05, 0.42, 7.8], [10.16, 0.93, 4.41], [5.44, 7.63, 2.63], [4.65, 2.35, 10.14], [9.6, 4.04, 6.33], [7.29, 3.15, 4.45], [5.38, 10.51, 0.94], [8.74, 8.98, 3.01], [2.22, 4.54, 7.57], [9.23, 0.5, 0.57], [4.69, 1.91, 6.5], [5.34, 5.5, 0.06], [2.09, 3.11, 4.73], [1.67, 9.48, 7.11], [0.77, 9.84, 1.92], [10.7, 7.34, 4.97], [4.73, 1.8, 3.15], [6.95, 10.45, 5.74], [3.26, 9.69, 4.26], [7.98, 8.0, 0.17], [2.93, 8.41, 10.73], [7.01, 0.17, 8.99]]}}, "density": {"method": "The volume that VASP's r²SCAN+rVV10 gave after the learned potential's quench.", "known_error": "It was 4% from the measured density (root mean square) in 45 oxide glasses and dense films.", "g_per_cm3": 5.88}, "thermal_conductivity": {"method": "Calculated by the harmonic theory of Allen and Feldman, in r²SCAN+rVV10 without spin, by our plane-wave PAW DFT code. That relaxed the cell's atoms again at its volume, to 0.003 eV/Å, and found its force constants by perturbation theory, at 500 eV and Γ. They were interpolated to 4×4×4 wavevectors, with the long-ranged forces of the Born charges. A mode's diffusivity sums its couplings to the others by the heat flux, and we gave that sum's delta function a Gaussian's standard deviation of 1.1 meV, which is four spacings of the lower half of the modes. The modes have Bose–Einstein statistics, and the structure is frozen at every temperature. Anharmonicity, the long free paths of sound waves, any electrons' heat and a film's interfaces are left out.", "known_error": "It usually reads low, and it failed its check on films. For about 55 bulk oxide glasses at room temperature, it gave a median 0.8 of the measured value, and 0.65 to 1.1 for eight in ten. About a quarter of those were measured as diffusivities, which we multiplied by our own heat capacities. For 19 oxide and nitride films the median was 0.8 too, but that range was 0.5 to 1.6, and it predicted the changes between one laboratory's films no better than assuming none. In–Zn and In–Ga–Zn oxides read 0.45 to 0.75, and no oxide of Hf or Zr could be checked. Other temperatures are nearly unchecked, and the cold values can be much lower still, as Si₃N₄'s was at 100 K.", "at_300_k_w_per_m_k": 0.707, "along_x_y_and_z_at_300_k_w_per_m_k": [0.67, 0.643, 0.808], "by_temperature_w_per_m_k": {"100 K": 0.395, "150 K": 0.52, "200 K": 0.605, "250 K": 0.665, "300 K": 0.707, "400 K": 0.76, "500 K": 0.79, "600 K": 0.808}}, "dielectric_response": {"method": "Perturbation theory in r²SCAN+rVV10 by our DFT code, on a shifted 2×2×2 mesh, with the ions' part from the harmonic modes at Γ. One soft mode can dominate that part in a cell.", "known_error": "These weren't themselves checked against measurements. In 356 oxide cells both constants were a median 2% above those of a method in VASP, whose static constant erred by about 25% against measured oxides. That one was 1.6 to 1.8 times too high for five of nine films with much La or Zr, and only 0.4 to 0.6 of the four highest measured constants, those of Nb₂O₅, SrTa₂O₆, LaLuO₃ and a bismuth borate.", "electronic_dielectric_constant": 3.94, "static_dielectric_constant": 15.0, "mean_born_charges_e": {"Ge": 3.55, "O": -1.97, "Sn": 4.09}}, "run_times": ["r²SCAN+rVV10 relaxation, perturbation theory with a field and Allen–Feldman sums in our DFT code (99 atoms): 706 s on 16 vCPUs (AMD EPYC)."]}